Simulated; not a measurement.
{"material": "amorphous Ti₀.₈Hf₀.₂O₂ on InP", "family": "amorphous insulators on silicon, germanium and other cubic channels", "design": {"channel": "InP", "host": "Ti", "guest": "Hf", "share": 0.2, "nitrogen": 0}, "what": "one cell of amorphous Ti₀.₈Hf₀.₂O₂", "formula": "Hf7Ti28O70", "method": "Quenched from the melt with the learned potential PET-MAD, which also gave the vibrations, and relaxed with its cell in r²SCAN (our DFT code). The gap with vibrations is from one snapshot, so its difference from the gap at rest is noisy. A gap is at Γ. It passes over one filled level for every 20 anions, and up to as many empty ones that are spread over fewer than ten atoms. The number of empty levels that are passed over is 1 in r²SCAN, 0 in HSE06, and in dielectric-dependent PBE0 0 at rest and 1 in the snapshot. So those four gaps may not all end on the same level. With no empty level passed over in each, and the same filled ones, the gaps would be 3.31, 4.52, 4.90 and 4.48 eV. Our DFT code is version 0.2.0, and VASP is version 6.6.1, in our patched build r10. PET-MAD gives forces in two ways, as the gradient of its energy and by a quicker direct prediction, which needn't agree with it. This cell was quenched with the gradient, and the glasses in the method's own check against measurements with the direct forces. The optical permittivity is from r²SCAN in VASP.", "check_against_measurements": {"summary": "This method failed its check, against internal photoemission from one group on 12 channels and photoemission from seven groups on silicon. Between channels, a change in the insulator's conduction edge over the channel's valence edge was 0.68 eV off (root mean square), where 0.5 was allowed and predicting no change gives 0.70. A change of insulator was 0.69 eV off for electrons, against 0.64, and 0.87 for holes, against 0.92. Without silica, both were about twice as far off as predicting no change. Against internal photoemission, the conduction edges of insulators other than silica lay 0.5 eV too low on silicon, on average, and 0.5 eV too high on germanium. Barriers for holes were 0.7 eV too high on average, and Al₂O₃'s and HfO₂'s on silicon 0.9 to 2.3 eV too high. Nine of the alloy channels weren't compared, SiGe among them. The channel's gap, which the barrier for electrons subtracts, is unchecked, as are the density, the permittivity and the bonds.", "properties": {}}, "caveats": ["By our own rule, a cell is partly crystallised if its cations' strongest Bragg peak is over half a perfect crystal's. Glassy ones have 0.15 to 0.4 of it, and some lie between.", "The hybrid's gaps of these glasses can miss those of real films by about 2 eV either way. Silica's is 9.9 eV against a measured 8.9 (Afanas'ev and Stesmans, 2000)."], "quench_ps": 14.1, "partly_crystallised": false, "density_g_cm3": 4.577, "optical_permittivity_zz": 4.746, "gap_ev": {"r2scan": 3.395, "hse06": 4.517, "dielectric_dependent_pbe0": 4.902, "dielectric_dependent_pbe0_with_vibrations": 4.55}, "cations": {"Hf": {"anions_around": 6.571, "median_bond_angstrom": 2.107}, "Ti": {"anions_around": 5.429, "median_bond_angstrom": 1.914}}, "largest_force_left_ev_angstrom": 0.033, "structure_from_learned_potential": {"lattice_angstrom": [[11.143, 0.0, 0.0], [0.0, 11.143, 0.0], [0.0, 0.0, 11.143]], "sites_fractional": [["O", 0.6453, 0.8155, 0.3783], ["Hf", 0.9741, 0.4811, 0.2065], ["Ti", 0.0445, 0.8675, 0.7735], ["O", 0.8341, 0.4326, 0.5936], ["Ti", 0.1196, 0.9763, 0.0213], ["Ti", 0.3317, 0.1796, 0.4049], ["O", 0.73, 0.2557, 0.4129], ["O", 0.708, 0.9069, 0.5994], ["O", 0.7512, 0.9439, 0.089], ["O", 0.3007, 0.1486, 0.5697], ["O", 0.5071, 0.8005, 0.7359], ["O", 0.9352, 0.7795, 0.6828], ["O", 0.7751, 0.0653, 0.2936], ["Ti", 0.6165, 0.1539, 0.2977], ["O", 0.1002, 0.5125, 0.6098], ["Ti", 0.6362, 0.191, 0.7766], ["Hf", 0.8953, 0.188, 0.368], ["Ti", 0.193, 0.6406, 0.5668], ["Hf", 0.4813, 0.4586, 0.9223], ["Ti", 0.2888, 0.4875, 0.14], ["O", 0.8816, 0.8696, 0.3357], ["O", 0.7601, 0.1983, 0.6685], ["O", 0.0092, 0.8718, 0.1325], ["O", 0.0898, 0.0194, 0.6429], ["O", 0.5571, 0.0119, 0.2271], ["Ti", 0.2166, 0.3378, 0.8818], ["Ti", 0.5225, 0.6523, 0.6718], ["O", 0.186, 0.0932, 0.1072], ["O", 0.6868, 0.6662, 0.6215], ["Ti", 0.4683, 0.9196, 0.3608], ["O", 0.1562, 0.9928, 0.8608], ["O", 0.6662, 0.2394, 0.1573], ["O", 0.0832, 0.7296, 0.476], ["O", 0.4965, 0.1365, 0.6883], ["O", 0.2805, 0.5797, 0.4498], ["Ti", 0.9853, 0.4247, 0.5349], ["O", 0.6125, 0.4577, 0.4852], ["Ti", 0.6556, 0.5696, 0.1585], ["Ti", 0.8905, 0.9714, 0.1978], ["O", 0.2289, 0.643, 0.134], ["O", 0.7989, 0.5057, 0.192], ["O", 0.9547, 0.2958, 0.2268], ["O", 0.1716, 0.7862, 0.6984], ["Ti", 0.3273, 0.7879, 0.7626], ["Ti", 0.112, 0.2222, 0.1843], ["O", 0.3525, 0.9562, 0.7275], ["O", 0.32, 0.7289, 0.9085], ["O", 0.364, 0.3956, 0.7855], ["O", 0.9521, 0.0565, 0.0109], ["Ti", 0.7038, 0.304, 0.0194], ["O", 0.635, 0.459, 0.0288], ["O", 0.9863, 0.2366, 0.7818], ["O", 0.5737, 0.33, 0.6761], ["O", 0.9086, 0.9938, 0.7839], ["O", 0.221, 0.8487, 0.0747], ["Ti", 0.4019, 0.282, 0.6643], ["O", 0.2018, 0.2297, 0.318], ["Ti", 0.9634, 0.4902, 0.9045], ["Ti", 0.6581, 0.6601, 0.4385], ["O", 0.6783, 0.7223, 0.1269], ["O", 0.0422, 0.7972, 0.9217], ["O", 0.5511, 0.5603, 0.8008], ["Ti", 0.0861, 0.731, 0.0837], ["O", 0.112, 0.453, 0.8426], ["O", 0.4386, 0.5862, 0.0591], ["O", 0.8754, 0.3635, 0.981], ["O", 0.0125, 0.6665, 0.2334], ["O", 0.6361, 0.0221, 0.8092], ["O", 0.1446, 0.4071, 0.1702], ["O", 0.9884, 0.4807, 0.3864], ["Hf", 0.438, 0.4949, 0.4177], ["Ti", 0.7411, 0.9463, 0.449], ["Ti", 0.9508, 0.2103, 0.9328], ["O", 0.8667, 0.5732, 0.8127], ["O", 0.3442, 0.6482, 0.6722], ["O", 0.0015, 0.0854, 0.2545], ["O", 0.3806, 0.442, 0.2577], ["O", 0.581, 0.5784, 0.3045], ["O", 0.4985, 0.6473, 0.5039], ["O", 0.0062, 0.5766, 0.0343], ["O", 0.8224, 0.6513, 0.4293], ["O", 0.3208, 0.3879, 0.0046], ["O", 0.3808, 0.3527, 0.52], ["Ti", 0.3678, 0.7493, 0.0667], ["Hf", 0.5346, 0.9615, 0.6423], ["Hf", 0.9322, 0.1171, 0.6507], ["Ti", 0.9573, 0.7244, 0.378], ["O", 0.2566, 0.2087, 0.7832], ["O", 0.8758, 0.0489, 0.4946], ["O", 0.0985, 0.2633, 0.9937], ["O", 0.4965, 0.8503, 0.0136], ["O", 0.5722, 0.2877, 0.9099], ["O", 0.7692, 0.174, 0.9199], ["Ti", 0.2327, 0.0646, 0.7056], ["Hf", 0.7789, 0.9726, 0.9095], ["O", 0.7573, 0.8033, 0.8574], ["O", 0.595, 0.0372, 0.4514], ["Ti", 0.8034, 0.7088, 0.7373], ["O", 0.3448, 0.029, 0.3531], ["Ti", 0.6988, 0.3471, 0.5562], ["Ti", 0.5924, 0.865, 0.1378], ["O", 0.449, 0.8072, 0.2293], ["O", 0.4802, 0.2276, 0.3421], ["O", 0.4386, 0.8798, 0.513], ["O", 0.9869, 0.2545, 0.5188]]}, "structure_after_r2scan": {"lattice_angstrom": [[10.694, -0.278, 0.047], [-0.278, 11.225, 0.045], [0.047, 0.045, 11.22]], "sites_fractional": [["O", 0.6541, 0.8216, 0.3786], ["Hf", 0.971, 0.4708, 0.2107], ["Ti", 0.0297, 0.8617, 0.7932], ["O", 0.8274, 0.4373, 0.6055], ["Ti", 0.141, 0.9834, 0.0353], ["Ti", 0.3179, 0.1814, 0.4074], ["O", 0.7371, 0.2514, 0.4198], ["O", 0.7287, 0.9529, 0.6032], ["O", 0.7642, 0.9505, 0.0937], ["O", 0.274, 0.1452, 0.5684], ["O", 0.5095, 0.8088, 0.7163], ["O", 0.9167, 0.7735, 0.7031], ["O", 0.7875, 0.0768, 0.297], ["Ti", 0.6201, 0.1611, 0.3033], ["O", 0.0985, 0.5197, 0.5991], ["Ti", 0.619, 0.1921, 0.778], ["Hf", 0.9191, 0.2086, 0.3765], ["Ti", 0.1987, 0.6418, 0.5463], ["Hf", 0.4928, 0.4673, 0.9083], ["Ti", 0.2995, 0.4897, 0.1315], ["O", 0.8851, 0.8811, 0.3361], ["O", 0.7507, 0.2012, 0.675], ["O", 0.0304, 0.8744, 0.1529], ["O", 0.0648, 0.9986, 0.6637], ["O", 0.5625, 0.0132, 0.2322], ["Ti", 0.2128, 0.3401, 0.8733], ["Ti", 0.5191, 0.6601, 0.6578], ["O", 0.2177, 0.1066, 0.1071], ["O", 0.6911, 0.6843, 0.6052], ["Ti", 0.4522, 0.9273, 0.3554], ["O", 0.1541, 0.9928, 0.8723], ["O", 0.6571, 0.2458, 0.1616], ["O", 0.095, 0.7463, 0.4712], ["O", 0.4883, 0.143, 0.6651], ["O", 0.2763, 0.5733, 0.4281], ["Ti", 0.9806, 0.4121, 0.5471], ["O", 0.6104, 0.4483, 0.4784], ["Ti", 0.6521, 0.5715, 0.1498], ["Ti", 0.9095, 0.9873, 0.1982], ["O", 0.2447, 0.6456, 0.122], ["O", 0.7943, 0.498, 0.1876], ["O", 0.9503, 0.2842, 0.2017], ["O", 0.158, 0.7843, 0.7204], ["Ti", 0.3237, 0.7927, 0.7581], ["Ti", 0.1167, 0.2241, 0.1724], ["O", 0.3443, 0.9584, 0.7177], ["O", 0.3463, 0.7366, 0.9035], ["O", 0.3623, 0.4051, 0.7748], ["O", 0.9792, 0.0674, 0.0457], ["Ti", 0.6976, 0.3005, 0.0183], ["O", 0.6466, 0.4606, 0.0138], ["O", 0.9823, 0.2008, 0.7881], ["O", 0.5679, 0.3367, 0.683], ["O", 0.8798, 0.9802, 0.8195], ["O", 0.2411, 0.8519, 0.0708], ["Ti", 0.3887, 0.284, 0.6608], ["O", 0.1968, 0.2434, 0.3204], ["Ti", 0.9622, 0.4848, 0.9109], ["Ti", 0.6662, 0.6675, 0.4297], ["O", 0.6997, 0.7231, 0.1388], ["O", 0.0361, 0.7866, 0.9415], ["O", 0.5696, 0.5752, 0.7865], ["Ti", 0.0922, 0.7313, 0.0883], ["O", 0.1022, 0.4465, 0.8277], ["O", 0.465, 0.5935, 0.0543], ["O", 0.8723, 0.351, 0.9756], ["O", 0.0258, 0.6537, 0.2416], ["O", 0.6018, 0.0241, 0.8038], ["O", 0.1507, 0.4092, 0.1691], ["O", 0.9662, 0.413, 0.3861], ["Hf", 0.4379, 0.486, 0.4065], ["Ti", 0.7549, 0.9631, 0.4392], ["Ti", 0.9414, 0.1924, 0.9375], ["O", 0.8541, 0.5595, 0.8252], ["O", 0.336, 0.6559, 0.6604], ["O", 0.0236, 0.0944, 0.2699], ["O", 0.3963, 0.4357, 0.2418], ["O", 0.5855, 0.5815, 0.301], ["O", 0.4991, 0.6388, 0.4944], ["O", 0.0122, 0.5681, 0.0406], ["O", 0.8387, 0.6487, 0.4164], ["O", 0.3237, 0.4027, 0.9918], ["O", 0.3649, 0.3505, 0.5159], ["Ti", 0.3846, 0.754, 0.0633], ["Hf", 0.5312, 0.9719, 0.6254], ["Hf", 0.8973, 0.0861, 0.6625], ["Ti", 0.969, 0.7419, 0.3668], ["O", 0.258, 0.2091, 0.7808], ["O", 0.8989, 0.0561, 0.4858], ["O", 0.102, 0.2682, 0.9897], ["O", 0.5405, 0.8639, 0.0171], ["O", 0.5607, 0.2884, 0.9078], ["O", 0.7538, 0.1606, 0.9312], ["Ti", 0.2172, 0.061, 0.7093], ["Hf", 0.7203, 0.9465, 0.9144], ["O", 0.7268, 0.781, 0.8624], ["O", 0.5898, 0.0353, 0.4477], ["Ti", 0.7829, 0.6859, 0.7504], ["O", 0.3284, 0.0301, 0.3504], ["Ti", 0.6929, 0.3447, 0.5583], ["Ti", 0.6141, 0.8656, 0.1593], ["O", 0.4493, 0.8077, 0.2242], ["O", 0.4795, 0.2285, 0.353], ["O", 0.4267, 0.8752, 0.5045], ["O", 0.9854, 0.2493, 0.551]]}, "run_times": ["r²SCAN and HSE06 on the channel's crystal in our DFT code (8 atoms): 28 s on 16 vCPUs (AMD EPYC).", "melt and quench of the insulator on the channel with PET-MAD, 10 runs (250 atoms): 639 to 1,597 s each on 16 vCPUs (AMD EPYC, Intel Xeon).", "r²SCAN relaxation of the stack in our DFT code, 10 runs (250 atoms): 276 to 652 s each on 16 vCPUs (AMD EPYC, Intel Xeon).", "melt, quench and vibrations of the glass with PET-MAD, on its energy's gradient, 6 runs (105 atoms): 3,963 to 4,126 s each on 4 vCPUs (AMD EPYC).", "r²SCAN relaxation of the glass in our DFT code, 6 runs (105 atoms): 159 to 551 s each on 16 vCPUs (AMD EPYC, Intel Xeon).", "levels of the glass in our DFT code, once with HSE06 and twice with dielectric-dependent PBE0, 6 runs (105 atoms): 315 to 553 s each on 16 vCPUs (AMD EPYC, Intel Xeon)."]}